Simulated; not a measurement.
{"material": "amorphous Nb₇₈Ga₁₅Si₇ oxide", "nominal_atomic_percent": {"Ga": 4.52, "Nb": 23.53, "O": 69.83, "Si": 2.11}, "how_its_cells_were_made": "The learned potential PET-MAD-S 1.6 cooled 6 melts of about 100 atoms (starting temperature 3500 to 3800 K) at 76 to 83 K/ps, with its pressure corrected to DFT's, to 45% of their starting temperature, and then to 300 K in a few ps. VASP, in r²SCAN+rVV10 without spin, then relaxed each glass's atoms and volume at 0 K. Springs kept the hot anions from pairing. So fast a quench leaves more disorder than a real glass has, and the composition may really crystallise or unmix.", "cells": 6, "density": {"method": "The volume that VASP's r²SCAN+rVV10 gave after the learned potential's quench.", "known_error": "It was 4% from the measured density (root mean square) in 45 oxide glasses and dense films.", "g_per_cm3": 4.22}, "thermal_conductivity": {"method": "Calculated by the harmonic theory of Allen and Feldman, in r²SCAN+rVV10 without spin, by our plane-wave PAW DFT code. That relaxed each cell's atoms again at its volume, to 0.003 eV/Å, and found its force constants by perturbation theory, at 500 eV and Γ. They were interpolated to 4×4×4 wavevectors, with the long-ranged forces of the Born charges. A mode's diffusivity sums its couplings to the others by the heat flux, and we gave that sum's delta function a Gaussian's standard deviation of 1.1 to 1.2 meV, which is four spacings of the lower half of the modes. The modes have Bose–Einstein statistics, and the structure is frozen at every temperature. Anharmonicity, the long free paths of sound waves, any electrons' heat and a film's interfaces are left out.", "known_error": "It usually reads low, and it failed its check on films. For about 55 bulk oxide glasses at room temperature, it gave a median 0.8 of the measured value, and 0.65 to 1.1 for eight in ten. About a quarter of those were measured as diffusivities, which we multiplied by our own heat capacities. For 19 oxide and nitride films the median was 0.8 too, but that range was 0.5 to 1.6, and it predicted the changes between one laboratory's films no better than assuming none. In–Zn and In–Ga–Zn oxides read 0.45 to 0.75, and no oxide of Hf or Zr could be checked. Other temperatures are nearly unchecked, and the cold values can be much lower still, as Si₃N₄'s was at 100 K.", "numerical_tests": "In tests on three to fourteen oxide cells each, other k-points, a higher cutoff or HSE06 moved the value at 300 K by under 2%. Twice the atoms moved Al₂O₃'s by 2%, and SiO₂'s by −1 ± 8%. VASP's force constants, with our own sum, agreed within 3% in two cells.", "cautions": ["Some of these results are doubtful; see the notes after them."], "at_300_k_w_per_m_k": 0.741, "its_standard_error_over_the_cells": 0.01, "by_cell_at_300_k_w_per_m_k": {"1": 0.737, "2": 0.775, "3": 0.748, "4": 0.759, "5": 0.737, "6": 0.687}, "thermal_diffusivity_at_300_k_mm2_per_s": 0.355, "by_temperature_w_per_m_k": {"100 K": 0.394, "150 K": 0.529, "200 K": 0.623, "250 K": 0.69, "300 K": 0.741, "400 K": 0.807, "500 K": 0.846, "600 K": 0.87}, "notes_on_the_results": {"cautions": ["In cells 1 and 2, some interpolated modes away from Γ are imaginary, and are left out."]}}, "minimum_thermal_conductivity": {"method": "Cahill and Pohl's formula, for comparison, with the speeds of sound from Voigt's averages of VASP's r²SCAN+rVV10 elastic constants. For those a learned potential proposed how the ions follow a strain.", "known_error": "For about 75 oxides and nitrides, the value at 300 K was a median 1.0 times the measured one, and 0.7 to 1.6 for eight in ten. Such cells' Young's moduli average about a fifth under the measured ones, so the speeds are probably a tenth low.", "longitudinal_and_transverse_speeds_km_per_s": [4.46, 2.59], "at_300_k_w_per_m_k": 0.83, "at_high_temperature_w_per_m_k": 0.9}, "thermodynamics": {"method": "Our harmonic sums over the same r²SCAN+rVV10 modes of our DFT code, at constant volume.", "known_error": "They weren't checked against measurements. They leave out anharmonicity, expansion, the glass transition and the configurational entropy.", "heat_capacity_j_per_g_k": {"100 K": 0.206, "150 K": 0.309, "200 K": 0.388, "250 K": 0.448, "300 K": 0.494, "400 K": 0.555, "500 K": 0.591, "600 K": 0.614}, "vibrational_entropy_at_300_k_j_per_k_and_mole_of_atoms": 19.3, "zero_point_energy_mev_per_atom": 73.7}, "vibrations": {"method": "Our sums over the same harmonic r²SCAN+rVV10 modes and Allen–Feldman diffusivities of our DFT code, with the cells pooled. A participation ratio is 1 where all atoms share a mode's energy equally.", "known_error": "They weren't checked against measurements. In four cells of various glasses, VASP's wavenumbers agreed within about 5 cm⁻¹ (root mean square). So small a cell describes the lowest band poorly, and overstates a localised mode's participation ratio.", "columns": ["per cent of the modes", "their mean diffusivity in mm²/s", "per cent of the conductivity at 300 K", "their mean participation ratio at Γ", "per cent of the infrared intensity at Γ, by the Born charges of every cell"], "by_wavenumber_per_cm": {"0 to 100": [9.1, 0.646, 22.5, 0.34, 0.9], "100 to 200": [17.1, 0.43, 27.1, 0.44, 5.6], "200 to 300": [17.7, 0.348, 21.2, 0.44, 11.8], "300 to 400": [14.4, 0.268, 11.9, 0.39, 11.2], "400 to 500": [12.0, 0.181, 5.8, 0.28, 10.8], "500 to 600": [7.5, 0.194, 3.2, 0.19, 20.5], "600 to 700": [7.7, 0.261, 3.7, 0.23, 20.0], "700 to 800": [4.2, 0.312, 1.9, 0.21, 9.6], "800 to 900": [4.6, 0.355, 1.8, 0.22, 5.6], "900 to 1000": [4.5, 0.193, 0.8, 0.14, 2.5], "1000 to 1100": [1.1, 0.055, 0.0, 0.04, 1.4], "1100 to 1200": [0.1, 0.026, 0.0, 0.02, 0.2]}}, "dielectric_response": {"method": "Perturbation theory in r²SCAN+rVV10 by our DFT code, on a shifted 2×2×2 mesh, with the ions' part from the harmonic modes at Γ. One soft mode can dominate that part in a cell, so these are medians over every cell.", "known_error": "These weren't themselves checked against measurements. In 356 oxide cells both constants were a median 2% above those of a method in VASP, whose static constant erred by about 25% against measured oxides. That one was 1.6 to 1.8 times too high for five of nine films with much La or Zr, and only 0.4 to 0.6 of the four highest measured constants, those of Nb₂O₅, SrTa₂O₆, LaLuO₃ and a bismuth borate.", "electronic_dielectric_constant": 4.17, "static_dielectric_constant": 20.8, "mean_born_charges_e": {"Ga": 3.47, "Nb": 6.07, "O": -2.39, "Si": 3.99}}, "run_times": ["r²SCAN+rVV10 relaxation, perturbation theory with a field and Allen–Feldman sums in our DFT code, 6 runs (99 to 100 atoms): 575 to 670 s each on 16 vCPUs (AMD EPYC)."]}